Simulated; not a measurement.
{"formula": "Sr4AgIn12", "space_group": "Im-3m", "property": "orbital make-up of the electronic states", "method": {"name": "r²SCAN, with Löwdin's projections of the states", "program": "our DFT code", "known_error": "In our tests on 61 crystals, our DFT code and VASP agreed within 0.05 eV on a centre and 1 point on a share nine times in ten, but another choice of orbitals often changes a share by 10 to 60% of itself, and typically moves a centre by 0.1 eV, or by 0.3 for an early metal's d and 0.7 for a metal's p."}, "notes": ["Our DFT code projects the states on free atoms' orbitals, made orthogonal by Löwdin's method, and our own script averages over energy, so counts and shares are approximate.", "A shell's centre is the mean energy of the middle 80% of its filled states, over all its element's atoms, and its marks are the means around their 10% and 90% points. Its count includes its share of the bonds, so a formally empty shell has one too.", "Energies are from the Fermi level, and states are counted down to −12 eV, or −17 for In 5s and In 5p. A shell may have gaps between its marks, so its centre is a mean and needn't be a level. Weight in a distant band can pull a mark far out, and the centre too.", "Densities of states are of both spins, and are converged to about 5%, except beside narrow peaks and in dips. Those at the Fermi level are averaged over about 0.1 eV, so beside a steep edge they take in its tail.", "The rest of the states lies in shells that aren't named, such as most elements' outer s, or in no orbital, as between the atoms. Most metals' empty p shells aren't projected on, so their neighbours' counts and shares take in part of that weight.", "The empty d shell of Sr is projected on for the shares, and not for the counts.", "The d shell of Sr is wide enough to take in part of the neighbours' states, so its weight at the Fermi level can be too high.", "These states are calculated without spin–orbit coupling, which would split In 5p."], "values": {"filled_shells": {"Ag 4d": {"electrons_per_atom": 9.7, "centre_eV": -5.14, "lower_mark_eV": -5.8, "upper_mark_eV": -4.5}, "In 5s": {"electrons_per_atom": 1.3, "centre_eV": -5.06, "lower_mark_eV": -7.9, "upper_mark_eV": -1.7}, "In 5p": {"electrons_per_atom": 2.2, "centre_eV": -2.41, "lower_mark_eV": -6.4, "upper_mark_eV": -0.4}}, "states_at_the_fermi_level_per_eV_per_atom": 0.48, "mean_states_per_eV_per_atom_in_ranges_from_the_fermi_level": {"−1.5 to 0 eV": 0.52, "−0.3 to 0 eV": 0.48, "0 to 0.3 eV": 0.46, "0 to 1.5 eV": 0.4}, "shares_at_the_fermi_level_percent": {"In 5p": 60, "Sr 4d": 26, "In 5s": 10, "Ag 4d": 1, "the rest": 3}, "states_at_the_fermi_level_per_eV_per_atom_of_its_element": {"Sr 4d": 0.53, "Ag 4d": 0.044, "In 5s": 0.069, "In 5p": 0.41}}, "structure": {"cell": {"a": 9.788}, "sites": [["Sr", "8c", 0.25, 0.25, 0.25], ["Ag", "2a", 0, 0, 0], ["In", "12d", 0.25, 0, 0.5], ["In", "12e", 0.294, 0, 0]], "relaxed_in": "r²SCAN", "starting_structure": "a calculated one from the Alexandria database"}, "ground_state": {"method": "r²SCAN", "program": "our DFT code", "energy_above_hull_meV_per_atom": 66, "magnetic_order": "none"}, "notes_on_the_results": {"notes": ["Within 1.5 eV of the Fermi level the density of states, per eV and atom and averaged over about 0.1 eV, is highest (0.61) at −1.40 eV. It stays above half of that from −2.53 to +0.62 eV, which reaches beyond those 1.5 eV. Within 1.5 eV of the Fermi level it is lowest (0.27) at +0.75 eV."]}, "run_times": {"this_property": ["Our DFT code, r²SCAN single point with density of states, 2 runs (17 atoms, 5×5×5 k-mesh, 10×10×10 k-mesh for the density of states): 28 to 29 s each on 16 vCPUs (AMD EPYC).", "Of these, the runs added for the analysis of the shells (methods run: r²SCAN) used 7.5 vCPU-minutes.", "Of these, the runs added for the analysis of the Fermi level (methods run: r²SCAN) used 7.7 vCPU-minutes.", "A calculation may also rest on runs that weren't added for it."]}}